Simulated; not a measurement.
{"formula": "NiPd5Se8", "space_group": "F-43m", "property": "plasma frequency and Fermi velocity", "method": {"name": "r²SCAN", "program": "The DFT code and BoltzTraP2 26.3.1", "known_error": "In our tests on 28 metals, its plasma frequencies missed the measured ones by 13% in the median and were mostly too high, most of all in the magnets Fe and FeSn, at 1.7 and 2.6 times the measured."}, "notes": ["BoltzTraP2 interpolated the bands from 73 irreducible k-points. The sums over the Fermi surface are at 300 K, without spin–orbit coupling. The plasma frequency is Drude's, unscreened. All electrons are taken to have one mean free path λ, which isn't calculated. Correlations that make electrons heavier are left out."], "structure": {"cell": {"a": 10.437}, "sites": [["Ni", "4a", 0, 0, 0], ["Pd", "4c", 0.25, 0.25, 0.25], ["Pd", "16e", 0.6254, 0.6254, 0.6254], ["Se", "16e", 0.3848, 0.3848, 0.3848], ["Se", "16e", 0.8706, 0.8706, 0.8706]], "relaxed_in": "r²SCAN", "starting_structure": "a calculated one from the Alexandria database"}, "values": {"plasma_frequency_eV": 2.96, "rms_fermi_velocity_1e5_m_per_s": 3.57, "resistivity_times_mean_free_path_1e-16_ohm_m2": 20.9}, "ground_state": {"method": "r²SCAN", "program": "dft", "energy_above_hull_meV_per_atom": 44, "magnetic_order": "none"}, "notes_on_the_results": {"notes": ["On their own k-mesh, these sums have 0.53 states per eV and atom at the Fermi level."]}, "run_times": {"this_property": ["r²SCAN single point with band energies, 2 runs (14 atoms, 6×6×6 k-mesh): 45 s (bands at 20 k-points) and 56 s (bands at 35 k-points) on 4 vCPUs (Intel Xeon).", "r²SCAN single point with band energies, 3 runs (14 atoms, 6×6×6 k-mesh): from 42 s (bands at 73 k-points) to 85 s (bands at 320 k-points) on 16 vCPUs, summing to 3.0 min.", "BoltzTraP2, band interpolation and Boltzmann transport, 3 runs (14 atoms, 7 bands): from 5 s (20 irreducible k-points) to 5 s (73 irreducible k-points) on 4 vCPUs (AMD EPYC), summing to 15 s.", "Together these used 56 vCPU-minutes."]}}